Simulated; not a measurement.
{"formula": "SrZrSiO5", "space_group": "C2/c", "property": "spin–orbit splittings at the band edges", "method": {"name": "r²SCAN with spin–orbit coupling", "program": "dft", "known_error": "In our tests on 11 semiconductors with no atom heavier than tellurium, r²SCAN's split-off energies were typically 5% under the measured ones (in Carrier and Wei, arXiv:cond-mat/0403409), while its gaps are usually too narrow, and its spin splittings have had only one test against measurement (Sakano et al., arXiv:1205.3005)."}, "notes": ["The bands, and so the gap, were made self-consistent with spin–orbit coupling, with no atom moved.", "The crystal has an inversion, which with time reversal keeps every level twofold, so no band's spins are split.", "Coordinates of k are in the reciprocal axes of the conventional cell.", "The remaining notes are on the crystal's structure and ground state.", "The gap in r²SCAN is typically 20 to 30% too narrow, by our tests."], "values": {"r²SCAN_gap_without_the_coupling_eV": 4.94, "r²SCAN_gap_with_the_coupling_eV": 4.94, "valence_top_at": "near k = (0.47, 0, −0.02)", "conduction_bottom_at": "Γ", "valence_spin_splitting_meV": 0, "valence_spin_splitting_coefficient_α_eV_Å": 0, "conduction_spin_splitting_meV": 0, "conduction_spin_splitting_coefficient_α_eV_Å": 0}, "structure": {"cell": {"a": 6.883, "b": 9.187, "c": 7.451, "beta": 113.41}, "sites": [["Sr", "4e", 0, 0.3348, 0.25], ["Zr", "4a", 0, 0, 0], ["Si", "4e", 0, 0.683, 0.25], ["O", "4e", 0, 0.078, 0.25], ["O", "8f", 0.0968, 0.2138, 0.6245], ["O", "8f", 0.1792, 0.4264, 0.9017]], "relaxed_in": "r²SCAN", "starting_structure": "a calculated one from the Alexandria database"}, "ground_state": {"method": "r²SCAN", "program": "dft", "energy_above_hull_meV_per_atom": 18, "magnetic_order": "none"}, "notes_on_the_results": {"notes": ["Without the coupling, neither edge is a threefold level that lies clear of the other bands, so no split-off energy is given."]}, "run_times": {"this_property": ["r²SCAN+SOC single point with band energies (16 atoms, 45 k-points, with a search for the band edges over many further k-points): 16 s on 16 vCPUs (AMD EPYC)."]}}